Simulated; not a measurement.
{"formula": "Hf3NiSi3", "space_group": "C2/m", "property": "electric field gradients and quadrupole couplings", "method": {"name": "r²SCAN", "program": "our DFT code", "known_error": "In our tests on 74 crystals, 83 quadrupole couplings of various elements lay typically 10% from the measured ones, and within 25% four times in five, though small ones can be far off."}, "notes": ["The gradients are for atoms at rest. Vzz is the tensor's principal value of largest size. A coupling is the size of eQVzz/h, for the isotope's tabulated quadrupole moment Q (Stone, IAEA, INDC(NDS)-0833, 2021). A site's number counts its element's sites in the structure's order.", "Spin–orbit coupling is left out, which can move the gradients at and beside Hf. In our tests it moved some heavy elements' by next to nothing, and Bi's in Bi₂Se₃ by over half.", "The gradient at Ni is less sure than the known error says. In our repeats of gradients over 0.3 × 10²¹ V/m² that passed our other checks, our DFT code's and VASP's sizes differed by over a quarter at 17 of 48 sites of Ni and 12 of 44 of Ir, against 4% of all others."], "caution": "Some of these results are doubtful; see the notes after them.", "values": {"sites": {"Hf1": {"Vzz_1e21_V_per_m2": -5.8, "asymmetry": 0.0, "Vzz_axis": "at 60° to its shortest bond (to Si)", "isotope": "177Hf", "quadrupole_coupling_size_MHz": 472, "highest_NQR_line_MHz": 101}, "Hf2": {"Vzz_1e21_V_per_m2": 6.79, "asymmetry": 0.45, "Vzz_axis": "along b", "isotope": "177Hf", "quadrupole_coupling_size_MHz": 553, "highest_NQR_line_MHz": 116}, "Hf3": {"Vzz_1e21_V_per_m2": 6.66, "asymmetry": 0.73, "Vzz_axis": "along b", "isotope": "177Hf", "quadrupole_coupling_size_MHz": 543, "highest_NQR_line_MHz": 110}, "Ni": {"Vzz_1e21_V_per_m2": 2.33, "asymmetry": 0.44, "isotope": "61Ni", "quadrupole_coupling_size_MHz": 9.12, "highest_NQR_line_MHz": 4.7}, "Si1": {"Vzz_1e21_V_per_m2": 3.6, "asymmetry": 0.32}, "Si2": {"Vzz_1e21_V_per_m2": -1.45, "asymmetry": 0.03}, "Si3": {"Vzz_1e21_V_per_m2": 2.48, "asymmetry": 0.1}}}, "structure": {"cell": {"a": 9.717, "b": 3.809, "c": 12.788, "beta": 110}, "sites": [["Hf", "4i", 0.0208, 0, 0.3779], ["Hf", "4i", 0.1067, 0, 0.9202], ["Hf", "4i", 0.2474, 0, 0.2267], ["Ni", "4i", 0.2616, 0, 0.6044], ["Si", "4i", 0.3627, 0, 0.4569], ["Si", "4i", 0.3853, 0, 0.9243], ["Si", "4i", 0.4663, 0, 0.7653]], "relaxed_in": "r²SCAN", "starting_structure": "a calculated one from the Alexandria database"}, "ground_state": {"method": "r²SCAN", "program": "our DFT code", "energy_above_hull_meV_per_atom": 0, "magnetic_order": "none"}, "notes_on_the_results": {"notes": ["At Ni, Si1, Si2 and Si3, a coarser mesh of k-points may change the gradient by up to a quarter, or by 0.04 × 10²¹ V/m² where it is small."]}, "run_times": {"this_property": ["Our DFT code, r²SCAN single point with electric field gradients, 2 runs (14 atoms): 24 s (432 k-points) and 53 s (864 k-points) on 16 vCPUs (AMD EPYC)."]}}